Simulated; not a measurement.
{"series": "Guests put into the same voids of amorphous Ta₇₅Si₂₅, in which only the guest changes", "guest": "La", "host": "amorphous Ta₇₅Si₂₅", "what": "One extra La atom, put in turn into each cell's roomiest void and the roomiest that lies 4.5 Å or more from that, and the lowest way that was found out of the place in which it comes to rest. That can be the site of a host atom, which it has pushed away. These are single hops, often uphill or with neighbours moving too, and not a path across the film.", "method": "Plane-wave PAW DFT in our DFT code, in neutral cells at the host's own lattice, with a Gaussian smearing of 0.1 eV and no vibrational terms. r²SCAN relaxed the atoms to about 0.025 eV/Å, and ran climbing-image elastic bands to 0.06, at the one k-point (¼, ¼, ¼) and without the program's default test that a top has only one unstable direction. Its energies are single points with a search for lower electronic states, on a shifted 2×2×2 mesh, with a smooth cutoff centred on 510 eV, and are extrapolated to no smearing. PBEsol and RPBE have the same structures, scaled to the host's volume in that functional, with no relaxation or search of their own, so a very low barrier can come out negative. They start from r²SCAN's state, or for a foreign guest from V to Ni afresh, with a moment on it.", "search": "The learned potential PET-MAD-S 1.6 let the guest fall, up to six times, to any lower state that it found within 2 Å or behind a barrier under 0.3 eV. It then pulled it in up to 16 directions until it rested in a well 2 Å or more away, and relaxed up to six of those paths. r²SCAN ran up to four of the lowest. From r²SCAN's start, another learned potential then made bands to up to 32 points around the guest, and r²SCAN ran up to three of the lowest. Where r²SCAN met a lower start, both searches proposed again from there, for up to six rounds in all. r²SCAN's lowest band from the last start that moves the guest 1.8 Å or more is given, with any that ends in a well preferred.", "definitions": "The solution energy is the cell's with the guest, less the host's and that of an atom of the guest's element. Where the host relaxed to a lower state once the guest was taken out, that state is the reference (host_settled_by_eV). The barrier is the path's top over its start, and the top over the element is the sum of those two. Any settling of the glass along the path counts in its top and end. An element's reference is its crystal, relaxed in each functional: double hexagonal close-packed La. A rate is (kT/h) exp(−barrier/kT), with that prefactor assumed, for a guest that is already at the start. It ignores the hop back, and so is no rate of diffusion. Neighbours lie within 0.45 Å of the sum of the two covalent radii. Charges and volumes are Bader's, and are null where the program warned of unstable basins at or beside the guest, and for Be, whose charges proved erratic. Moments are Hirshfeld's, and in a host that is otherwise no magnet a small one on the cell alone may be an artefact. atoms_near lists those within 3.6 Å of the guest, by their x, y and z from it in Å. band is at the one k-point, and gives each image's distance of the guest from its start in Å, and its energy in eV. Of the other bands, an unfinished one was usually stopped as too high, so its top is no saddle, and one to no well ends under 0.05 eV below its top. band's_warnings are the program's own codes. estimated_change_at_a_relaxed_volume_eV comes from the pressures and the bulk modulus, and isn't included in any value.", "lab_check": "This missed its check. It rests on three loose measurements of Cu's activation energy, with a mark of 25% on average. The last probably includes the energy of solution, and our mean top over the element is 58% under it. We found no value that we could use for amorphous Ta–N, Ta–Si–N, Ti–Si–N, W–N or a carbide. In 32 scored cases in metallic glasses the same barrier was on average 53% off, and too low in all. So these single hops' barriers and rates shouldn't be taken for those of long-range diffusion. No solution energy was checked.", "known_errors": "Sites differ, so in nitrides and carbides a case's mean solution energy has a standard error of about 0.24 eV (34% of its typical size), and its mean barrier one of 0.23 eV (18%). In other hosts those are 0.16 eV (26%) and 0.18 eV (16%). A missed path leaves a barrier too high, and a missed site leaves a solution energy too high and usually its barrier too low. A settling of the glass that no run exposed counts as binding, and leaves a solution energy too low. The later rounds of the search lowered the first round's top by over 0.1 eV in 161 of 791 voids. In 5% of hops the motion across the top is chiefly the host's, so the barrier of the guest's own step may differ. In 15 cases, a search twice as hard from another seed moved 90 solution energies by a mean of 0.24 eV (31% of their mean size): 22 down and 14 up by over 0.1 eV, and at worst by 2.0. It moved 88 barriers by a mean of 0.29 eV (22% of their mean size): 22 down and 24 up by over 0.1 eV, and at worst by 2.5. It moved those 15 cases' mean barriers by a mean of 0.16 eV (12% of their mean size). Going from the one k-point to the mesh moved 1309 barriers of voids and vacancies by a mean of 0.05 eV (5% of their mean size), and a 3×3×3 mesh then moved 16 voids' barriers by a mean of 0.02 eV (1% of their mean size). VASP's r²SCAN, on the same structures, differed from 23 barriers by a mean of 0.005 eV (0.5% of their mean size). The test of a top's order left 13 voids' barriers unchanged, 12 of them in metallic glasses. Three more, in trial cells of nitrides, gave no comparison, as the repeat found a lower start. No larger cell was tried.", "the_host": {"cells": "3 periodic cells with no surface, chosen from four or five for a low energy and no strong Bragg peak, though so small a cell can be partly ordered or demixed. Learned potentials quenched them from the melt (NEP89, under 1 GPa, at about 4 and 60 K/ps). The learned PET-MAD-S 1.6 annealed each briefly and kept whichever of 770 or more local disturbances, swaps of unlike atoms among them, lowered it, and r²SCAN relaxed it to about zero stress. Such a glass can still settle further, and a deposited film can be more porous, less pure or crystalline.", "atoms_in_a_cell": {"Si": 25, "Ta": 75}, "in_r²SCAN_without_spin": {"density_g_cm3": 13.92, "one_cell's_rough_bulk_modulus_GPa": 210, "states_at_the_Fermi_level_per_eV_and_atom": 0.59, "mean_Bader_charges_e": {"Si": -1.31, "Ta": 0.44}}}, "over_the_voids": {"solution_energy_eV": {"count": 6, "mean": {"r²SCAN": 3.23, "PBEsol": 2.89, "RPBE": 2.99}, "r²SCAN's_range": [2.04], "r²SCAN's_standard_error": 0.28, "methods'_agreement_beyond_0.05_eV": {"on_each_member's_sign": {"agree": 6, "disagree": 0}, "on_each_pair's_order": {"agree": 14, "disagree": 0, "too_close_to_tell": 1}}}, "barrier_eV": {"count": 6, "mean": {"r²SCAN": 2.27, "PBEsol": 2.22, "RPBE": 2.16}, "r²SCAN's_range": [4.06], "r²SCAN's_standard_error": 0.51, "methods'_agreement_beyond_0.05_eV": {"on_each_member's_sign": {"agree": 6, "disagree": 0}, "on_each_pair's_order": {"agree": 15, "disagree": 0}}}, "top_over_the_element_eV": {"count": 6, "mean": {"r²SCAN": 5.49, "PBEsol": 5.11, "RPBE": 5.15}, "r²SCAN's_range": [7.03], "r²SCAN's_standard_error": 0.36, "methods'_agreement_beyond_0.05_eV": {"on_each_member's_sign": {"agree": 6, "disagree": 0}, "on_each_pair's_order": {"agree": 12, "disagree": 2, "too_close_to_tell": 1}}}}, "voids": [{"cell": 1, "took_the_site_of_a_host_atom": "Ta", "solution_energy_eV": {"r²SCAN": 3.33, "PBEsol": 3.01, "RPBE": 3.08}, "barrier_eV": {"r²SCAN": 1.85, "PBEsol": 1.79, "RPBE": 1.83}, "top_over_the_element_eV": {"r²SCAN": 5.18, "PBEsol": 4.79, "RPBE": 4.92}, "end_over_start_eV": {"r²SCAN": 1.22, "PBEsol": 1.01, "RPBE": 1.14}, "log10_of_the_hop's_rate_per_s": {"100 °C": {"r²SCAN": -12.1, "PBEsol": -11.2, "RPBE": -11.9, "spread": 0.9}, "400 °C": {"r²SCAN": -0.7, "PBEsol": -0.2, "RPBE": -0.6, "spread": 0.5}}, "in_r²SCAN": {"start's_distance_from_the_void_Å": 3.3, "at_the_start": {"neighbours": {"Si": {"count": 2, "shortest_Å": 2.95, "mean_Å": 3.13}, "Ta": {"count": 14, "shortest_Å": 2.81, "mean_Å": 3.36}}, "charge_e": 0.62, "volume_Å³": 20.5, "moment_μB": 0.0, "atoms_near": "Ta -1.17 -2.39 -0.93; Ta 2.48 0.56 -1.26; Ta 0.31 -0.63 -2.80; Ta -1.48 2.25 1.11; Si 1.70 -1.92 1.46; Ta 0.46 0.51 3.02; Ta -2.22 -0.42 2.18; Ta 1.51 2.58 1.22; Ta 0.23 3.02 -1.20; Si -2.19 -0.52 -2.41; Ta -0.72 -2.75 2.11"}, "host_atoms_displaced_over_1_Å_at_the_start": {"Ta": 2}, "rise_in_the_cell's_pressure_on_insertion_GPa": 3.98, "estimated_change_at_a_relaxed_volume_eV": {"solution_energy": -0.4, "barrier": 0.0}, "at_the_top": {"neighbours": {"Si": {"count": 2, "shortest_Å": 2.71, "mean_Å": 2.94}, "Ta": {"count": 15, "shortest_Å": 2.48, "mean_Å": 3.41}}, "charge_e": 0.51, "volume_Å³": 19.8, "moment_μB": 0.0, "atoms_near": "Ta -0.03 1.23 -2.15; Si 0.15 -2.03 1.78; Ta -2.71 -0.51 0.08; Ta 1.56 0.27 2.38; Ta 2.32 -1.75 0.41; Ta -1.52 -0.98 -2.55; Ta -0.11 2.66 1.65; Si 1.19 2.89 -0.62; Ta -1.38 0.29 2.99; Ta 1.11 -1.66 -2.78; Ta 3.21 1.32 0.20; Ta 0.03 -3.48 -0.67; Ta -1.47 3.14 -0.85"}, "moving_most_across_the_top": "Ta, 2.5 Å from the guest", "at_the_end": {"neighbours": {"Si": {"count": 4, "shortest_Å": 2.97, "mean_Å": 3.26}, "Ta": {"count": 12, "shortest_Å": 2.74, "mean_Å": 3.19}}, "charge_e": 0.6, "volume_Å³": 19.7, "moment_μB": 0.0}, "jump_Å": 2.84, "neighbours_left_behind": 8, "other_atoms_that_moved_over_1_Å": ["Ta 2.3", "Ta 2.1", "Ta 1.6", "Si 1.2", "Ta 1.0"], "band": [[0.0, 0.0], [0.2, 0.76], [0.1, 0.1], [0.1, 0.57], [0.6, 1.77], [1.3, 0.88], [1.6, 1.9], [2.1, 1.65], [2.3, 1.0], [2.4, 1.15], [2.8, 1.22]], "band's_warnings": ["neb_end_point"], "proposed_paths_that_gave_no_band": 1, "moved_with_spin": false, "rise_in_the_cell's_pressure_from_start_to_top_GPa": 0.01}}, {"cell": 1, "took_the_site_of_a_host_atom": "Ta", "solution_energy_eV": {"r²SCAN": 3.59, "PBEsol": 3.26, "RPBE": 3.34}, "barrier_eV": {"r²SCAN": 2.35, "PBEsol": 2.16, "RPBE": 2.08}, "top_over_the_element_eV": {"r²SCAN": 5.94, "PBEsol": 5.42, "RPBE": 5.42}, "end_over_start_eV": {"r²SCAN": 1.84, "PBEsol": 1.73, "RPBE": 1.61}, "log10_of_the_hop's_rate_per_s": {"100 °C": {"r²SCAN": -18.9, "PBEsol": -16.3, "RPBE": -15.2, "spread": 3.7}, "400 °C": {"r²SCAN": -4.4, "PBEsol": -3.1, "RPBE": -2.4, "spread": 2.0}}, "in_r²SCAN": {"start's_distance_from_the_void_Å": 2.0, "at_the_start": {"neighbours": {"Si": {"count": 5, "shortest_Å": 2.72, "mean_Å": 2.87}, "Ta": {"count": 12, "shortest_Å": 2.75, "mean_Å": 3.47}}, "charge_e": 0.76, "volume_Å³": 19.3, "moment_μB": 0.0, "atoms_near": "Si 1.63 -1.52 1.56; Ta -2.51 0.78 -0.81; Ta 2.37 1.15 0.82; Si -2.08 -1.83 0.32; Si -1.45 1.27 2.20; Si -0.67 2.71 -0.96; Si 2.33 0.26 -1.82; Ta -0.42 0.95 -2.95; Ta -1.17 -1.42 2.77; Ta -0.57 -2.35 -2.32; Ta 2.22 -2.43 -1.21"}, "host_atoms_displaced_over_1_Å_at_the_start": {"Ta": 2}, "rise_in_the_cell's_pressure_on_insertion_GPa": 4.03, "estimated_change_at_a_relaxed_volume_eV": {"solution_energy": -0.41, "barrier": -0.06}, "at_the_top": {"neighbours": {"Si": {"count": 4, "shortest_Å": 2.76, "mean_Å": 3.04}, "Ta": {"count": 10, "shortest_Å": 2.61, "mean_Å": 3.16}}, "charge_e": 0.43, "volume_Å³": 19.6, "moment_μB": 0.0, "atoms_near": "Ta 1.86 0.53 -1.75; Ta 2.31 -0.47 1.30; Si -1.93 -1.56 -1.20; Si 0.39 1.59 2.24; Ta -1.61 0.74 -2.30; Ta -2.05 -1.50 1.41; Si -2.96 0.83 0.32; Ta -0.69 3.02 0.29; Ta 0.50 -3.09 0.70; Ta 0.08 -0.80 3.20; Si 0.43 -0.85 -3.39; Ta 2.36 -2.13 -1.59"}, "moving_most_across_the_top": "Si, 2.8 Å from the guest", "at_the_end": {"neighbours": {"Si": {"count": 4, "shortest_Å": 2.83, "mean_Å": 3.08}, "Ta": {"count": 11, "shortest_Å": 2.68, "mean_Å": 3.28}}, "charge_e": 0.42, "volume_Å³": 20.1, "moment_μB": 0.0}, "jump_Å": 3.27, "neighbours_left_behind": 9, "other_atoms_that_moved_over_1_Å": ["Ta 2.4", "Si 1.8", "Ta 1.1", "Ta 1.1", "Ta 1.1"], "band": [[0.0, 0.0], [0.5, 0.31], [1.1, 0.58], [1.4, 0.54], [1.6, 0.6], [1.6, 0.32], [1.9, 0.66], [2.3, 0.86], [2.7, 1.67], [3.0, 2.29], [3.3, 1.86]], "other_bands'_tops_eV": ["3.59", "1.78 (to no well)"], "moved_with_spin": false, "rise_in_the_cell's_pressure_from_start_to_top_GPa": 0.27}}, {"cell": 2, "barrier_eV": {"PBEsol": 0.32, "RPBE": 0.35}, "end_over_start_eV": {"r²SCAN": 0.0, "PBEsol": -0.02, "RPBE": 0.01}, "log10_of_the_hop's_rate_per_s": {"100 °C": {"r²SCAN": 8.4, "PBEsol": 8.6, "RPBE": 8.1, "spread": 0.5}, "400 °C": {"r²SCAN": 10.7, "PBEsol": 10.8, "RPBE": 10.5, "spread": 0.3}}, "host_settled_by_eV": {"r²SCAN": 0.09}, "in_r²SCAN": {"start's_distance_from_the_void_Å": 1.2, "at_the_start": {"neighbours": {"Si": {"count": 4, "shortest_Å": 2.83, "mean_Å": 2.98}, "Ta": {"count": 11, "shortest_Å": 2.72, "mean_Å": 3.27}}, "charge_e": 0.62, "volume_Å³": 19.5, "moment_μB": 0.0, "atoms_near": "Ta -1.50 2.11 -0.82; Si 0.41 2.09 1.87; Ta -1.61 -2.29 0.50; Si 1.56 -1.24 -2.05; Si -2.67 0.48 1.03; Ta 1.90 -0.15 2.24; Ta -0.77 -1.74 -2.28; Ta 1.34 -2.80 -0.02; Ta 1.48 2.81 -0.50; Ta 0.92 1.06 -2.92; Si 0.32 -2.24 2.41; Ta -1.35 -0.24 3.21"}, "host_atoms_displaced_over_1_Å_at_the_start": {"Si": 1}, "rise_in_the_cell's_pressure_on_insertion_GPa": 3.79, "estimated_change_at_a_relaxed_volume_eV": {"solution_energy": -0.37, "barrier": -0.01}, "at_the_top": {"neighbours": {"Si": {"count": 4, "shortest_Å": 2.92, "mean_Å": 3.14}, "Ta": {"count": 11, "shortest_Å": 2.68, "mean_Å": 3.27}}, "charge_e": 0.56, "volume_Å³": 20.1, "moment_μB": 0.0, "atoms_near": "Ta 0.84 -0.01 2.55; Ta 0.18 -2.77 0.06; Si -0.76 2.04 1.95; Si 0.79 -1.22 -2.57; Ta 2.73 1.17 0.18; Ta -2.35 1.80 -0.66; Ta -0.17 1.20 -2.80; Ta -1.70 -1.39 -2.17; Ta 0.25 3.08 -0.29; Si 2.53 -1.62 1.41; Ta -2.65 -1.93 0.56; Si -0.80 -2.10 2.53"}, "moving_most_across_the_top": "the guest", "at_the_end": {"neighbours": {"Si": {"count": 4, "shortest_Å": 2.91, "mean_Å": 3.09}, "Ta": {"count": 12, "shortest_Å": 2.71, "mean_Å": 3.35}}, "charge_e": 0.87, "volume_Å³": 19.9, "moment_μB": 0.0}, "jump_Å": 2.08, "neighbours_left_behind": 5, "other_atoms_that_moved_over_1_Å": ["Ta 1.3", "Si 1.1", "Ta 1.0"], "band": [[0.0, 0.0], [0.3, 0.06], [0.5, 0.18], [0.8, 0.4], [1.2], [1.5, 0.4], [1.7, 0.3], [1.8, 0.08], [1.9, -0.07], [2.0, -0.04], [2.1, -0.09]], "other_bands'_tops_eV": ["1.18"], "moved_with_spin": false, "rise_in_the_cell's_pressure_from_start_to_top_GPa": 0.06}}, {"cell": 2, "took_the_site_of_a_host_atom": "Ta", "solution_energy_eV": {"r²SCAN": 2.97, "PBEsol": 2.68, "RPBE": 2.75}, "barrier_eV": {"r²SCAN": 4.06, "PBEsol": 4.0, "RPBE": 3.84}, "top_over_the_element_eV": {"r²SCAN": 7.03, "PBEsol": 6.68, "RPBE": 6.6}, "end_over_start_eV": {"r²SCAN": 3.33, "PBEsol": 3.18, "RPBE": 3.09}, "log10_of_the_hop's_rate_per_s": {"100 °C": {"r²SCAN": -41.9, "PBEsol": -41.2, "RPBE": -39.0, "spread": 2.9}, "400 °C": {"r²SCAN": -17.2, "PBEsol": -16.8, "RPBE": -15.6, "spread": 1.6}}, "in_r²SCAN": {"start's_distance_from_the_void_Å": 2.0, "at_the_start": {"neighbours": {"Si": {"count": 4, "shortest_Å": 2.92, "mean_Å": 3.08}, "Ta": {"count": 13, "shortest_Å": 2.85, "mean_Å": 3.42}}, "charge_e": 0.99, "volume_Å³": 20.3, "moment_μB": 0.0, "atoms_near": "Ta 0.48 -1.24 -2.53; Si -0.23 2.79 -0.82; Si 2.28 0.80 1.77; Si -1.28 0.28 2.72; Ta 2.29 -2.03 0.53; Ta -2.09 1.34 -1.99; Ta -1.51 -2.23 1.90; Ta -1.71 2.60 1.15; Ta 1.68 1.76 -2.27; Ta 1.06 -1.07 2.98; Ta -3.26 0.39 0.82; Si 2.83 -0.54 -1.79; Ta -2.36 -2.42 -0.99; Ta 0.43 2.38 2.63"}, "host_atoms_displaced_over_1_Å_at_the_start": {"Ta": 2}, "rise_in_the_cell's_pressure_on_insertion_GPa": 3.9, "estimated_change_at_a_relaxed_volume_eV": {"solution_energy": -0.39, "barrier": -0.17}, "at_the_top": {"neighbours": {"Si": {"count": 4, "shortest_Å": 2.61, "mean_Å": 2.93}, "Ta": {"count": 13, "shortest_Å": 2.64, "mean_Å": 3.49}}, "charge_e": 0.68, "volume_Å³": 19.7, "moment_μB": 0.0, "atoms_near": "Si -1.70 1.65 -1.08; Ta 0.96 -2.21 1.07; Ta -0.03 0.10 2.79; Si 1.32 1.89 1.62; Si 1.72 0.41 -2.28; Ta -0.82 -0.12 -2.81; Ta -1.14 -2.84 -1.07; Ta -2.41 -1.46 1.66; Si -2.29 1.22 2.24; Ta 2.80 2.03 -0.41; Ta 1.51 -2.41 -2.10; Ta 0.40 2.63 -2.38"}, "moving_most_across_the_top": "Si, 2.6 Å from the guest", "at_the_end": {"neighbours": {"Si": {"count": 3, "shortest_Å": 2.93, "mean_Å": 3.03}, "Ta": {"count": 13, "shortest_Å": 2.77, "mean_Å": 3.38}}, "charge_e": 0.81, "volume_Å³": 20.3, "moment_μB": 0.0}, "jump_Å": 2.64, "neighbours_left_behind": 7, "other_atoms_that_moved_over_1_Å": ["Si 3.1", "Ta 2.7", "Si 1.8", "Ta 1.3"], "band": [[0.0, 0.0], [0.1, 0.32], [0.3, 0.8], [0.6, 1.56], [1.0, 2.83], [1.4, 4.2], [1.6, 3.47], [1.8, 3.32], [2.2, 3.49], [2.5, 3.64], [2.6, 3.37]], "band's_warnings": ["neb_end_point"], "moved_with_spin": false, "rise_in_the_cell's_pressure_from_start_to_top_GPa": 0.77}}, {"cell": 3, "took_the_site_of_a_host_atom": "Ta", "doubts": ["Some of these results are doubtful; see the notes after them."], "solution_energy_eV": {"r²SCAN": 3.31, "PBEsol": 2.82, "RPBE": 3.09}, "barrier_eV": {"r²SCAN": 1.95, "PBEsol": 1.94, "RPBE": 1.91}, "top_over_the_element_eV": {"r²SCAN": 5.26, "PBEsol": 4.77, "RPBE": 5.0}, "end_over_start_eV": {"r²SCAN": 0.58, "PBEsol": 0.71, "RPBE": 0.63}, "log10_of_the_hop's_rate_per_s": {"100 °C": {"r²SCAN": -13.4, "PBEsol": -13.4, "RPBE": -12.9, "spread": 0.5}, "400 °C": {"r²SCAN": -1.4, "PBEsol": -1.4, "RPBE": -1.1, "spread": 0.3}}, "in_r²SCAN": {"start's_distance_from_the_void_Å": 2.3, "at_the_start": {"neighbours": {"Si": {"count": 3, "shortest_Å": 2.95, "mean_Å": 3.1}, "Ta": {"count": 14, "shortest_Å": 2.66, "mean_Å": 3.33}}, "charge_e": 0.68, "volume_Å³": 19.6, "moment_μB": 0.0, "atoms_near": "Ta -2.07 1.63 -0.36; Ta -1.34 -2.17 -1.34; Ta 0.23 2.10 2.05; Si 0.84 -1.75 2.21; Ta 0.79 -1.02 -2.78; Si 2.10 2.24 0.08; Ta 1.85 -2.43 -0.42; Ta 2.93 0.21 -1.21; Ta 2.41 0.30 2.09; Ta -2.19 0.95 2.24; Si -3.15 -0.75 0.48; Ta 1.03 2.21 -2.39; Ta -1.71 -1.71 2.50"}, "host_atoms_displaced_over_1_Å_at_the_start": {"Ta": 2}, "rise_in_the_cell's_pressure_on_insertion_GPa": 3.54, "estimated_change_at_a_relaxed_volume_eV": {"solution_energy": -0.32, "barrier": -0.08}, "at_the_top": {"neighbours": {"Si": {"count": 3, "shortest_Å": 2.75, "mean_Å": 2.95}, "Ta": {"count": 15, "shortest_Å": 2.79, "mean_Å": 3.45}}, "charge_e": 0.62, "volume_Å³": 19.7, "moment_μB": 0.0, "atoms_near": "Si -0.49 -2.20 1.58; Ta 0.67 -0.04 2.70; Ta 0.47 -2.11 -1.76; Ta -1.70 1.89 -1.26; Ta 1.97 0.64 -1.96; Ta -0.52 2.42 1.43; Si 2.59 -1.47 -0.50; Si 0.98 2.80 -0.81; Ta -2.53 -0.95 -1.93; Ta -2.83 -1.30 1.67; Ta -0.45 -0.12 -3.55"}, "moving_most_across_the_top": "Si, 2.8 Å from the guest", "at_the_end": {"neighbours": {"Si": {"count": 4, "shortest_Å": 3.02, "mean_Å": 3.14}, "Ta": {"count": 13, "shortest_Å": 2.74, "mean_Å": 3.38}}, "charge_e": 0.85, "volume_Å³": 20.2, "moment_μB": 0.0}, "jump_Å": 1.91, "neighbours_left_behind": 5, "other_atoms_that_moved_over_1_Å": ["Ta 2.7", "Si 1.7", "Ta 1.6", "Si 1.5", "Ta 1.4", "Ta 1.2", "Si 1.2"], "band": [[0.0, 0.0], [0.5, 0.56], [0.9, 0.88], [1.1, 0.95], [1.2, 1.01], [1.4, 1.06], [1.4, 1.47], [1.4, 2.12], [1.5, 1.85], [1.6, 1.01], [1.9, 0.72]], "other_bands'_tops_eV": ["2.17", "2.85 (unfinished)"], "moved_with_spin": false, "rise_in_the_cell's_pressure_from_start_to_top_GPa": 0.43}, "notes_on_the_results": {"doubts": ["The motion across the top is chiefly that of other atoms, so the barrier of the hopping atom's own step may differ."]}}, {"cell": 3, "took_the_site_of_a_host_atom": "Ta", "solution_energy_eV": {"r²SCAN": 2.04, "PBEsol": 1.84, "RPBE": 1.84}, "barrier_eV": {"r²SCAN": 3.07, "PBEsol": 3.08, "RPBE": 2.93}, "top_over_the_element_eV": {"r²SCAN": 5.12, "PBEsol": 4.92, "RPBE": 4.77}, "end_over_start_eV": {"r²SCAN": 1.34, "PBEsol": 1.27, "RPBE": 1.32}, "log10_of_the_hop's_rate_per_s": {"100 °C": {"r²SCAN": -28.6, "PBEsol": -28.8, "RPBE": -26.7, "spread": 2.1}, "400 °C": {"r²SCAN": -9.9, "PBEsol": -9.9, "RPBE": -8.8, "spread": 1.1}}, "in_r²SCAN": {"start's_distance_from_the_void_Å": 2.5, "at_the_start": {"neighbours": {"Si": {"count": 4, "shortest_Å": 2.83, "mean_Å": 2.94}, "Ta": {"count": 12, "shortest_Å": 3.08, "mean_Å": 3.42}}, "charge_e": 1.09, "volume_Å³": 20.1, "moment_μB": 0.0, "atoms_near": "Si 2.02 1.77 0.87; Si -0.80 -2.62 1.00; Si -1.30 2.49 -1.05; Si 1.57 -2.53 0.44; Ta 1.05 -1.85 -2.22; Ta -3.07 0.85 -0.41; Ta -1.27 -0.24 2.95; Ta -0.25 2.93 1.35; Ta 3.23 -0.69 -0.06; Ta 1.12 2.82 -1.40; Ta -1.83 -2.30 -1.67; Ta -1.67 0.65 -2.88; Ta -3.11 -1.57 0.77"}, "host_atoms_displaced_over_1_Å_at_the_start": {"Si": 1, "Ta": 5}, "rise_in_the_cell's_pressure_on_insertion_GPa": 4.23, "estimated_change_at_a_relaxed_volume_eV": {"solution_energy": -0.46, "barrier": -0.22}, "at_the_top": {"neighbours": {"Si": {"count": 3, "shortest_Å": 2.79, "mean_Å": 2.84}, "Ta": {"count": 15, "shortest_Å": 2.96, "mean_Å": 3.59}}, "charge_e": 0.86, "volume_Å³": 20.9, "moment_μB": 0.0, "atoms_near": "Si -2.17 -1.71 0.41; Si 0.36 2.79 0.16; Si 1.26 -1.95 -1.76; Ta 2.16 1.17 1.65; Ta -0.47 -0.23 -3.00; Ta -2.25 2.08 -0.06; Ta -0.57 -1.29 2.75; Ta 2.85 0.01 -1.37; Ta 2.70 -1.65 1.01; Ta -2.51 0.57 2.23"}, "moving_most_across_the_top": "Ta, 3.1 Å from the guest", "at_the_end": {"neighbours": {"Si": {"count": 4, "shortest_Å": 2.78, "mean_Å": 2.88}, "Ta": {"count": 14, "shortest_Å": 2.7, "mean_Å": 3.49}}, "charge_e": 0.78, "volume_Å³": 19.5, "moment_μB": 0.0}, "jump_Å": 3.02, "neighbours_left_behind": 7, "other_atoms_that_moved_over_1_Å": ["Ta 3.3", "Si 2.1", "Ta 1.8", "Si 1.7", "Ta 1.4", "Si 1.3", "Si 1.2", "Ta 1.1", "Ta 1.1", "Ta 1.0"], "band": [[0.0, 0.0], [0.1, 0.24], [0.2, 0.88], [0.3, 1.64], [0.5, 1.61], [0.7, 2.17], [1.2, 2.49], [1.8, 3.1], [2.2, 2.6], [2.9, 2.55], [3.0, 1.34]], "moved_with_spin": false, "rise_in_the_cell's_pressure_from_start_to_top_GPa": 0.93}}], "run_times": ["a search for paths on the learned potential PET-MAD-S 1.6 (101 atoms): 2,618 s on 16 vCPUs (AMD EPYC).", "r²SCAN relaxations and elastic bands in our DFT code, for a guest in a void, 8 runs (101 atoms): 51 to 166 s each on one H100.", "searches for saddles and their ends with a learned potential, and not DFT, 6 runs (101 atoms): 2 to 19 s each on one shared H100.", "searches for lower electronic states, and single points in r²SCAN, PBEsol and RPBE, in our DFT code, 8 runs (100 to 101 atoms): 49 to 176 s each on one H100.", "a search for paths on the learned potential PET-MAD-S 1.6 (101 atoms): 1,900 s on 4 vCPUs (AMD EPYC).", "r²SCAN relaxation of an element's crystal in our DFT code (4 atoms): 338 s on 8 vCPUs (AMD EPYC).", "PBEsol relaxation of an element's crystal in our DFT code (4 atoms): 19 s on 8 vCPUs (AMD EPYC).", "RPBE relaxation of an element's crystal in our DFT code (4 atoms): 20 s on 8 vCPUs (AMD EPYC).", "searches for lower electronic states, and single points in r²SCAN, PBEsol and RPBE, in our DFT code, 2 runs (100 atoms): 44 to 47 s each on one H200."]}